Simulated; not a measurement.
{"formula": "Tl4TeCl2", "space_group": "I-42d", "property": "electric field gradients and quadrupole couplings", "method": {"name": "r²SCAN+rVV10", "program": "dft", "known_error": "In our tests on 74 crystals, 83 quadrupole couplings of various elements lay typically 10% from the measured ones, and within 25% four times in five, though small ones can be far off."}, "notes": ["The gradients are for atoms at rest. Vzz is the tensor's principal value of largest size. A coupling is the size of eQVzz/h, for the isotope's tabulated quadrupole moment Q (Stone, IAEA, INDC(NDS)-0833, 2021).", "Spin–orbit coupling is left out, which can move the gradients at and beside Tl and Te. In our tests it moved some heavy elements' by next to nothing, and Bi's in Bi₂Se₃ by over half.", "We haven't compared a gradient at Tl with measurement, so the known error doesn't cover it.", "The remaining notes are on the crystal's structure and ground state.", "Without spin–orbit coupling, the gap in r²SCAN+rVV10 of a halide of Tl or Pb is typically about 10% too narrow.", "With spin–orbit coupling a gap in r²SCAN+rVV10 is usually too narrow, so it needn't be nearer the real one than the gap without."], "caution": "Some of these results are doubtful; see the notes after them.", "structure": {"cell": {"a": 9.509, "c": 9.775}, "sites": [["Tl", "16e", 0.071, 0.1715, 0.31], ["Te", "4a", 0, 0, 0], ["Cl", "8d", 0.3438, 0.25, 0.125]], "relaxed_in": "r²SCAN+rVV10", "starting_structure": "a calculated one from the Alexandria database"}, "values": {"sites": {"Tl": {"Vzz_1e21_V_per_m2": -13.6, "asymmetry": 0.63}, "Te": {"Vzz_1e21_V_per_m2": -2.69, "asymmetry": 0.0}, "Cl": {"Vzz_1e21_V_per_m2": -1.03, "asymmetry": 0.92, "Vzz_axis": "at right angles to c", "isotope": "35Cl", "quadrupole_coupling_size_MHz": 2.04, "highest_NQR_line_MHz": 1.15}}}, "ground_state": {"method": "r²SCAN+rVV10", "program": "dft", "energy_above_hull_meV_per_atom": 26, "magnetic_order": "none"}, "notes_on_the_results": {"notes": ["By Löwdin's projections, Cl's p orbital along the axis of Vzz holds 1.83 electrons, and the two across it 1.80 each on average. These counts move charge from anions to cations, so they compare only between sites with like neighbours, and to about 0.03 electron. In our tests an imbalance of under 0.2 electron followed the gradient poorly.", "Where the asymmetry is near 1, Vzz's sign and axis say little."]}, "run_times": {"this_property": ["r²SCAN+rVV10 single point with electric field gradients (14 atoms, 5×5×5 k-mesh): 34 s on 4 vCPUs (Intel Xeon).", "r²SCAN+rVV10 single point (14 atoms, 5×5×5 k-mesh): 85 s on 4 vCPUs (Intel Xeon).", "Together these used 7.9 vCPU-minutes."]}}